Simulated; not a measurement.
{"formula": "LiInMo3O8", "space_group": "P3m1", "property": "point defect", "of": {"defect": "N on O's site", "site": ["O", "3d", 0.5007, 0.4993, 0.3174]}, "method": {"name": "HSE06 supercell at one k-point, with the atoms held where r²SCAN left them after a search in PBEsol, and corrected for its size", "program": "VASP 6.6.1, with our DFT code for the band gap and the permittivities, and pydefect 0.10.1 for the correction"}, "notes": ["Only the nearest neighbours are listed, so longer bonds may be left out.", "In such a compound of Mo, HSE06's gap may be too wide as well as too narrow, and the levels' depths err with it.", "The remaining notes are on the crystal's structure and ground state.", "The gap in r²SCAN is typically 20 to 30% too narrow, by our tests."], "caution": "Some of these results are doubtful; see the notes after them.", "structure": {"cell": {"a": 5.737, "c": 5.02}, "sites": [["Li", "1a", 0, 0, 0], ["In", "1b", "1/3", "2/3", 0.0331], ["Mo", "3d", 0.813, 0.187, 0.555], ["O", "1a", 0, 0, 0.3604], ["O", "1c", "2/3", "1/3", 0.8352], ["O", "3d", 0.1587, 0.8413, 0.7795], ["O", "3d", 0.5007, 0.4993, 0.3174]], "relaxed_in": "r²SCAN", "starting_structure": "a calculated one from the Materials Project"}, "values": {"host_band_gap_eV": 2.68, "stable_charges": [1, 0, -1], "transition_levels": [{"charges": "+1/0", "above_valence_band_eV": 0.46, "below_conduction_band_eV": 2.22}, {"charges": "0/-1", "above_valence_band_eV": 1.07, "below_conduction_band_eV": 1.61}]}, "ground_state": {"method": "r²SCAN", "program": "our DFT code", "energy_above_hull_meV_per_atom": 0, "magnetic_order": "none"}, "notes_on_the_results": {"notes": ["Charges from +1 to −1 were calculated, in a supercell of 78 atoms whose images lie 9.9 Å apart. There, at one mean-value k-point, away from Γ, VASP relaxed ten defect structures with PBEsol, and then, with r²SCAN, the best at each charge that the defect held. A relaxation stops, often at its first step in the second functional, once it is predicted to gain under 4 meV more in the first or 8 meV in the second, and that gain is counted. One that runs out of steps may have up to 50 meV left. The size correction (after Kumagai and Oba) uses a static permittivity of 8.5 to 16.1 by axis. Of three sites it is on the one that is lowest at a charge of −1, by 0.46 and 0.89 eV in PBEsol. Its other charges were started only there, and on another site its levels may differ. Of the four sites that O has, only three were calculated.", "VASP then ran HSE06 on four of the defect's structures and on the perfect cell, with the atoms held. Those are the states that were stable in r²SCAN or might become so, and the hybrid hasn't tested any other charge. The valence-band top is the perfect cell's highest level, moved by r²SCAN's step from its k-point to the true top, and the gap of 2.7 eV is HSE06's by our DFT code.", "As the Fermi level rises through the gap, the defect's charge goes from +1 to 0, then −1. (+1/0) lies 0.46 eV above the valence-band top and 2.22 eV below the conduction-band bottom. (0/−1) lies 1.07 eV above the valence-band top and 1.61 eV below the conduction-band bottom.", "Counting from the valence-band top, the study from r²SCAN's energies, in the same gap, has (+1/0) at 0.61 eV; (0/−1) at 1.14 eV.", "At a charge of −1, it has 2 Mo at 1.92 Å and 1 In at 2.14 Å, where O had 2 Mo at 1.96 Å and 1 In at 2.19 Å. At a charge of 0, with one unpaired electron and 83% of the atoms' spin on two Mo, it has 2 Mo at 1.91 Å and 1 In at 2.21 Å, where O had 2 Mo at 1.96 Å and 1 In at 2.19 Å. At a charge of +1, it has 2 Mo at 1.89 Å and 1 In at 2.31 Å, where O had 2 Mo at 1.96 Å and 1 In at 2.19 Å.", "At a charge of +1, HSE06 leaves a force of 0.9 eV/Å, net of any in the perfect cell, on an atom, so that state might gain up to some tenths of an eV by relaxing."], "on_the_method": {"known_error": "Only two deep acceptors' levels were checked, which were 0.06 and 0.13 eV deeper than measured."}}, "run_times": {"this_property": ["Our DFT code, r²SCAN single point (13 atoms, 80 k-points): 7 s on 4 vCPUs (Intel Xeon).", "Our DFT code, HSE06 single point with band energies (13 atoms, 80 k-points, bands at 2 k-points): 38 s on 16 vCPUs (Intel Xeon).", "Our DFT code, r²SCAN single point with band energies (13 atoms, 150 k-points, bands at 4 k-points): 11 s on 4 vCPUs (Intel Xeon).", "Our DFT code, r²SCAN DFPT Γ-point phonons, permittivity and Born charges with their ground state (13 atoms, 150 k-points, further k-points of its own for the field's response): 49 s on 16 vCPUs (Intel Xeon).", "pydefect, finite-size charge corrections, 17 runs: 2 to 5 s each on 4 vCPUs, summing to 43 s.", "Its runs, timed or not, include those on the perfect crystal, and the semilocal search for the defect's structures."]}}